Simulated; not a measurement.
{"formula": "Hf6CrRu5", "space_group": "Immm", "property": "plasma frequency and Fermi velocity", "method": {"name": "r²SCAN", "program": "The DFT code and BoltzTraP2 26.3.1", "known_error": "In our tests on 28 metals, its plasma frequencies missed the measured ones by 13% in the median and were mostly too high, most of all in the magnets Fe and FeSn, at 1.7 and 2.6 times the measured."}, "notes": ["BoltzTraP2 interpolated the bands from 9786 irreducible k-points. The sums over the Fermi surface are at 300 K, without spin–orbit coupling. The plasma frequency is Drude's, unscreened. All electrons are taken to have one mean free path λ, which isn't calculated. Correlations that make electrons heavier are left out.", "These are the figures of the magnetic order that is given, and can change much with that order.", "The remaining notes are on the crystal's structure and ground state.", "r²SCAN puts the magnetic metals Cr, Fe and Co too low in energy beside many of their compounds, so one that has been made can seem unstable, most of all where that element is among its competing phases.", "r²SCAN can give a metal moments that are too large, or that the real one lacks, and can choose the wrong order."], "values": {"plasma_frequency_eV": 3.37, "rms_fermi_velocity_1e5_m_per_s": 4.5, "resistivity_times_mean_free_path_1e-16_ohm_m2": 23.3, "lowest_plasma_frequency_eV": 3.23, "highest_plasma_frequency_eV": 3.49, "resistivity_times_mean_free_path_along_best_axis_1e-16_ohm_m2": 21.4, "resistivity_times_mean_free_path_along_worst_axis_1e-16_ohm_m2": 27.2, "spin_polarisation_of_current_percent": 18}, "structure": {"cell": {"a": 4.57, "b": 6.483, "c": 13.696}, "sites": [["Hf", "4g", 0, 0.2524, 0], ["Hf", "8l", 0, 0.2482, 0.3327], ["Cr", "2b", 0, 0.5, 0.5], ["Ru", "2c", 0.5, 0.5, 0], ["Ru", "4i", 0, 0, 0.1646], ["Ru", "4j", 0.5, 0, 0.3328]], "relaxed_in": "r²SCAN", "starting_structure": "a calculated one from the Alexandria database"}, "ground_state": {"method": "r²SCAN", "program": "dft", "energy_above_hull_meV_per_atom": 39, "magnetic_order": "ferromagnetic"}, "notes_on_the_results": {"notes": ["The plasma frequency is 3.49 eV along a, 3.41 along b and 3.23 along c, with a root mean square of 3.37.", "The resistivity times λ is 21.4 × 10⁻¹⁶ Ω m² along a, 22.0 along b and 27.2 along c, with a harmonic mean of 23.3.", "The mean plasma frequency is 2.59 eV for the majority spin and 2.16 eV for the minority spin, which add in squares. In these sums the two spins have 0.08 and 0.28 states per eV and atom, with root-mean-square velocities of 7.24 and 3.28 × 10⁵ m/s. With one relaxation time, the current's spin polarisation is 18%, in favour of the majority spin."]}, "run_times": {"this_property": ["r²SCAN single point with band energies, 37 runs (12 atoms, 576 k-points, spin-polarised): from 44 s (bands at 472 k-points) to 3.3 min (bands at 515 k-points) on 16 vCPUs, summing to 69 min.", "BoltzTraP2, band interpolation and Boltzmann transport, 4 runs (12 atoms): from 13 s (16 bands, 188 irreducible k-points) to 19 s (16 bands, 1,178 irreducible k-points) on 4 vCPUs (AMD EPYC), summing to 59 s.", "BoltzTraP2, band interpolation and Boltzmann transport, 2 runs (12 atoms, 16 bands): 34 s (3,306 irreducible k-points) and 6.0 min (9,786 irreducible k-points) on 32 vCPUs (AMD EPYC).", "Together these used 22 vCPU-hours."]}}